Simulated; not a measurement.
{"property": "migration barrier, by several methods", "host": "MgO", "host_structure": "rock-salt", "defect": "interstitial N", "charge": 1, "unpaired_electrons": 2, "definition": "The highest point of the lowest path that was found on which the guest can travel without end in at least one direction, counted from the defect's lowest form (a form is a relaxed local minimum), at a fixed charge and spin. As for diffusion in equilibrium, the path needn't pass through that form, though a guest that starts there has to get out of it first. The guest may take a host atom's site while that atom stays beside it (within 3.3 Å for the lowest form, unless the path has a lower one, and about 4.7 Å on the way, or 0.3 Å more in the larger cell). It leaves out the energy to form the defect, and any trapping at others. That path is r²SCAN's, for travel in all three dimensions. A rough first look in r²SCAN tried the charges +3, +1, −1 and −3. This one was taken as the lowest of those over part of the gap. It needn't be the stable one at a given Fermi level.", "in_every_method": "The structures are r²SCAN's, in fixed supercells on the host's r²SCAN lattice, and the other methods' values are at those. A method shares the doubts of those that it builds on. There is no zero-point, thermal or spin–orbit term, and the two functionals have no added dispersion term. The number of unpaired electrons is held. A charged cell has a uniform background, and no correction, which would nearly cancel in a barrier.", "check_against_measurements": "The only measured barriers of interstitials in oxides were of H, Li and He in TiO₂, SnO₂ and In₂O₃. The methods agreed far better with each other than with those. The search can miss a lower form or path, which no later method would mend, and a measured barrier can include trapping or be along a harder direction.", "methods": [{"method": "r²SCAN", "program": "dft", "how": "Plane-wave PAW DFT, on the host's r²SCAN lattice, with the supercell fixed and all atoms free. Forms were relaxed from many starts and joined by climbing-image elastic bands, in r²SCAN at 420 eV, in 128 sites with one mean-value k-point. The search then went on from its low forms and hops in 250 sites with the Γ point. In all it took 87 relaxations and 61 bands in r²SCAN. r²SCAN's barrier is from single points on the deciding structures, at 520 eV with one mean-value k-point. Those runs were made earlier, and aren't among the times below.", "known_error": "It missed 5 measured barriers in oxides by 0.42 eV on average (at worst 1.16 too low).", "barrier_eV": 2.39}, {"method": "HSE06", "program": "dft", "how": "r²SCAN's value, plus the change from r²SCAN to HSE06 in self-consistent single points, in 128 sites at 520 eV with one mean-value k-point.", "known_error": "It missed 5 measured barriers in oxides by 0.44 eV on average (at worst 1.17 too low).", "barrier_eV": 2.66}, {"method": "RPA+ on r²SCAN's orbitals", "program": "dft", "how": "r²SCAN's value, plus the change from r²SCAN to exact exchange with random-phase correlation and a local short-range correction, evaluated once on r²SCAN's orbitals. That is for the whole cell of 128 sites at 500 eV, without the cores' correlation, at the one k-point (½, ½, 0).", "known_error": "It missed 5 measured barriers in oxides by 0.47 eV on average (at worst 1.16 too low). Another k-point moved its change by up to 0.24 eV in a test with a small gap, and by 0.03 or less in four others.", "barrier_eV": 2.41, "each_run_with_its_scf": ["76.8 minutes on 60 vCPUs, with 43 GiB", "56.5 minutes on 60 vCPUs, with 43 GiB"]}, {"method": "RPA+ on HSE06's orbitals", "program": "dft", "how": "HSE06's value, plus the change from HSE06 to exact exchange with random-phase correlation and a local short-range correction, evaluated once on HSE06's orbitals. That is for the whole cell of 128 sites at 500 eV, without the cores' correlation, at the one k-point (½, ½, 0).", "known_error": "It missed 5 measured barriers in oxides by 0.47 eV on average (at worst 1.16 too low). Other k-points moved its change by up to 0.05 eV in five hops in Si and Ge.", "barrier_eV": 2.48, "each_run_with_its_scf": ["39.9 minutes on 60 vCPUs, with 65 GiB", "85.3 minutes on 60 vCPUs, with 65 GiB"]}, {"method": "CCSD(T) embedded in RPA+", "program": "dft", "how": "The value in RPA+ on HSE06's orbitals, plus the change when coupled cluster with singles, doubles and perturbative triples replaces it for 36 electrons on and around 1 N, 2 O and 2 Mg, in the same cell and at the same k-point. It keeps about 8 to 11 virtual natural orbitals for each occupied one, with an MP2 correction for more. The rest of the crystal stays in RPA+.", "known_error": "It missed 5 measured barriers in oxides by 0.46 eV on average (at worst 1.13 too low). A larger region or more virtual orbitals moved it by up to 0.03 eV in five simple closed-shell hops.", "barrier_eV": 2.6, "each_run_with_its_scf_and_rpa": ["157.9 minutes on 60 vCPUs, with 66 GiB", "127.0 minutes on 60 vCPUs, with 66 GiB"]}], "warnings_in_those_runs": {"correlation_precision": "With these settings, the correlated method runs partly below double precision."}, "structures": {"about": "r²SCAN's places in the smaller cell, in Å, of the atoms near the change, at the minimum and then at the saddle, where like atoms are paired by nearness. The saddle needn't lie beside the minimum, so the arrows needn't show a single hop, and an atom's periodic image may be nearer to the guest than the place that is shown. A star marks CCSD(T)'s region.", "unit_cell_ang": [[4.204, 0.0, 0.0], [0.0, 4.204, 0.0], [0.0, 0.0, 4.204]], "supercell_ang": [[0.0, 8.409, 8.409], [8.409, 0.0, 8.409], [8.409, 8.409, 0.0]], "atoms": ["N* 0.00 0.00 0.00 → 0.62 -0.83 0.31", "O* -0.72 0.72 0.71 → -0.38 0.54 0.32", "O* 1.81 -1.81 0.31 → 1.99 -1.83 0.32", "Mg* -0.31 -1.99 0.31 → -0.69 -2.14 0.32", "Mg* 2.00 0.32 0.31 → 2.01 0.56 0.32", "Mg -0.31 0.32 -2.00 → -0.33 0.33 -1.79", "O -0.32 -1.81 -1.82 → -0.38 -1.83 -1.78", "O -0.33 -1.75 2.40 → -0.37 -1.83 2.42", "Mg 1.79 -1.79 -1.80 → 1.78 -1.78 -1.79", "O 1.81 0.32 -1.82 → 1.80 0.35 -1.76", "Mg 1.78 -1.78 2.42 → 1.78 -1.77 2.44", "Mg -0.33 0.34 2.63 → -0.32 0.33 2.44", "O 1.76 0.33 2.40 → 1.80 0.35 2.40", "Mg -2.63 0.34 0.33 → -2.50 0.34 0.32", "Mg -0.33 2.64 0.33 → -0.32 2.54 0.32", "O -2.40 -1.75 0.32 → -2.54 -1.79 0.32", "O -2.40 0.33 -1.76 → -2.42 0.32 -1.76", "O 1.76 2.41 0.32 → 1.80 2.50 0.32", "O -0.33 2.41 -1.76 → -0.32 2.44 -1.78"]}, "run_times": ["r²SCAN single point, in the DFT code, 2 runs (129 atoms): 20 to 26 s each on 16 vCPUs (AMD EPYC).", "HSE06 single point, in the DFT code, 2 runs (129 atoms): 140 to 188 s each on 16 vCPUs (AMD EPYC).", "RPA+ single point on r²SCAN's orbitals, in the DFT code, 2 runs (129 atoms): 3,390 to 4,610 s each on 60 vCPUs (Intel Xeon).", "RPA+ single point on HSE06's orbitals, in the DFT code, 2 runs (129 atoms): 2,394 to 5,121 s each on 60 vCPUs (AMD EPYC, Intel Xeon).", "CCSD(T) within RPA+ single point on HSE06's orbitals, in the DFT code, 2 runs (129 atoms): 7,618 to 9,478 s each on 60 vCPUs (Intel Xeon)."]}